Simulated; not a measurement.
{"material": "Au₃In on diamond(110)", "family": "contacts to diamond", "design": {"semiconductor": "diamond", "face": "(110)", "contact": "Au3In", "termination": null}, "name": "Au₃In on diamond(110)", "semiconductor": "diamond", "semiconductor_face": "(110)", "contact": "Au3In", "contact_structure": "relaxed from COD 1510500", "contact_space_group": "Pmmn", "spin": "none, so any magnetic order is left out", "terminating_element": null, "segregated_element": null, "method": "Periodic cells of alternating semiconductor and contact, each with two interfaces and its own orientation of the contact, which takes the strain. The learned potential PET-MAD chose each cell's endings and arrangement. Our DFT code then relaxed all but the semiconductor's middle in r²SCAN (PAW, 480 eV). A barrier joins r²SCAN's Fermi level to the bulk's HSE06 band edges through the electrostatic potential in that middle, with spin–orbit coupling in the valence edge. It and the interface energy are means of the cell's two interfaces. The interface energy is against the bulk semiconductor and the strained contact, whose strain energy is the learned potential's, at the chemical potentials given, which are in the middle of any range that is left free, and against the pure element for any added atoms. That with no reservoir has each cell at the potentials that favour it least, of those that the two crystals allow. A relaxation has settled once its forces are under 0.12 eV/Å and the next step promises under 0.03 eV, or once they are under 0.35 eV/Å and two steps have gained under 0.03 eV.", "check_against_measurements": {"summary": "This method failed its comparison with measurements on such contacts. Against published hole barriers of 38 contacts on bare or terminated diamond, it was 0.62 eV off (root mean square), and 0.31 eV too high on average. The difference between two contacts or terminations was 0.66 eV off, which ties with the 0.67 eV of predicting none. Compounds and interface energies are unchecked. That comparison came before terminated faces were made to keep their order, and a rerun of most of those cases was no better. The calculated gap is 5.30 eV, against a measured 5.47 (as quoted by Baumann and Nemanich, Journal of Applied Physics 83, 2072, 1998). So these values are this method's, and aren't known to be a real contact's.", "properties": {}}, "notes": ["with one cell, the barrier is that of the arrangement found, and another search could give a different one", "every interface is clean and at 0 K; the search lets the outer 3 to 4 Å of each crystal mix, which for a reactive metal can take up most or all of the contact, as that may be only 11 Å thick", "the search is short and can miss the lowest arrangement, and the barriers have no image lowering or band bending", "the k-mesh is shifted to leave out the zone's centre, so states at a band's very edge aren't sampled; a negative barrier means that the Fermi level lies in the band, and its size is rough", "VASP supplied the band edges' small steps from the k-mesh to the true extrema, and the spin–orbit shift"], "electron_barrier_eV": 3.82, "hole_barrier_eV": 1.48, "hse06_band_gap_eV": 5.3, "interface_energy_J_per_m2": 4.64, "interface_energy_with_no_reservoir_J_per_m2": 4.8, "values_are": "means over the cells", "cells_without_a_result": 0, "barrier_standard_error_eV": 0.14, "barrier_standard_error_is": "from the 0.14 eV by which such a contact's cells usually scatter", "chemical_potentials_against_the_elements_eV": {"C": 0.0, "Au": -0.1, "In": -0.29}, "cells": [{"contact_face": "(010)", "contact_strains_percent": [6.5, 3.6], "area_angstrom2": 53.8, "formula": "C144Au31In14", "electron_barrier_eV": 3.82, "hole_barrier_eV": 1.48, "interface_energy_J_per_m2": 4.64, "rough_electron_barriers_at_the_semiconductors_upper_and_lower_faces_from_the_field_in_its_middle_eV": [3.69, 3.95], "k_mesh": [6, 4, 1], "largest_force_eV_per_angstrom": 0.285, "relaxation_settled": true, "thickest_mixed_layer_angstrom": 0.0, "contact_atoms": 45, "contact_atoms_over_3.6_angstrom_from_the_semiconductors": 35, "structure_from_the_learned_potential": {"lattice_angstrom": [[5.035, 0.0, 0.0], [0.0, 10.682, 0.0], [-0.588, 4.17, 32.537]], "species": ["In", "Au", "Au", "In", "Au", "Au", "Au", "Au", "Au", "In", "In", "In", "In", "C", "C", "C", "C", "C", "C", "C", "C", "C", "C", "C", "C", "C", "C", "C", "C", "C", "C", "C", "C", "C", "C", "C", "C", "C", "C", "C", "C", "C", "C", "C", "C", "C", "C", "C", "C", "C", "C", "C", "C", "C", "C", "C", "C", "C", "C", "C", "C", "C", "C", "C", "C", "C", "C", "C", "C", "C", "C", "C", "C", "C", "C", "C", "C", "C", "C", "C", "C", "C", "C", "C", "C", "C", "C", "C", "C", "C", "C", "C", "C", "C", "C", "C", "C", "C", "C", "C", "C", "C", "C", "C", "C", "C", "C", "C", "C", "C", "C", "C", "C", "C", "C", "C", "C", "C", "C", "C", "C", "C", "C", "C", "C", "C", "C", "C", "C", "C", "C", "C", "C", "C", "C", "C", "C", "C", "C", "C", "C", "C", "C", "C", "C", "C", "C", "C", "C", "C", "C", "C", "C", "C", "C", "C", "C", "Au", "Au", "In", "In", "Au", "Au", "Au", "Au", "Au", "In", "In", "Au", "Au", "Au", "Au", "Au", "Au", "Au", "In", "In", "Au", "Au", "Au", "Au", "Au", "Au", "In", "In", "Au", "Au", "Au", "Au"], "cartesian_positions_angstrom": [[2.673, 9.498, -12.335], [0.165, 7.8, -12.358], [0.182, 2.358, -12.229], [2.976, 4.225, -12.25], [0.254, 10.385, -10.974], [2.636, 6.93, -10.978], [2.889, 1.17, -10.829], [0.057, 5.54, -10.674], [1.62, 3.414, -9.966], [3.887, 8.769, -9.247], [1.317, 7.204, -8.601], [4.045, 3.909, -8.643], [1.351, 0.398, -8.591], [3.787, 9.005, -6.937], [2.506, 9.768, -6.923], [3.779, 5.36, -6.905], [5.02, 2.632, -6.893], [1.264, 8.936, -6.899], [2.503, 6.148, -6.896], [0.023, 9.757, -6.889], [1.256, 1.834, -6.897], [0.017, 6.148, -6.87], [2.532, 2.594, -6.863], [3.777, 1.904, -6.738], [1.262, 5.432, -6.716], [3.775, 8.003, -5.725], [2.516, 7.14, -5.692], [5.031, 7.145, -5.688], [3.778, 0.852, -5.68], [0.009, 0.011, -5.679], [1.255, 8.002, -5.679], [2.506, 0.014, -5.686], [1.258, 4.398, -5.671], [2.518, 3.574, -5.675], [3.778, 4.435, -5.671], [5.03, 3.57, -5.656], [1.253, 0.9, -5.665], [3.78, 8.901, -4.428], [1.256, 8.902, -4.408], [2.514, 9.787, -4.415], [-0.0, 9.791, -4.409], [5.028, 6.24, -4.411], [5.03, 2.666, -4.402], [2.521, 6.24, -4.411], [1.256, 1.784, -4.398], [3.775, 5.345, -4.414], [1.256, 5.352, -4.403], [2.52, 2.663, -4.399], [3.776, 1.783, -4.394], [0.0, 7.121, -3.147], [3.777, 4.451, -3.147], [0.0, 0.0, -3.147], [3.777, 8.011, -3.147], [0.0, 3.561, -3.147], [3.777, 0.89, -3.147], [2.518, 7.121, -3.147], [1.259, 4.451, -3.147], [2.518, 0.0, -3.147], [1.259, 8.011, -3.147], [2.518, 3.561, -3.147], [1.259, 0.89, -3.147], [1.259, 8.902, -1.888], [0.0, 6.231, -1.888], [1.259, 1.78, -1.888], [0.0, 9.792, -1.888], [1.259, 5.341, -1.888], [0.0, 2.67, -1.888], [3.777, 8.902, -1.888], [2.518, 6.231, -1.888], [3.777, 1.78, -1.888], [2.518, 9.792, -1.888], [3.777, 5.341, -1.888], [2.518, 2.67, -1.888], [2.518, 0.0, -0.629], [1.259, 8.011, -0.629], [2.518, 3.561, -0.629], [1.259, 0.89, -0.629], [2.518, 7.121, -0.629], [1.259, 4.451, -0.629], [0.0, 0.0, -0.629], [3.777, 8.011, -0.629], [0.0, 3.561, -0.629], [3.777, 0.89, -0.629], [0.0, 7.121, -0.629], [3.777, 4.451, -0.629], [3.777, 1.78, 0.629], [2.518, 9.792, 0.629], [3.777, 5.341, 0.629], [2.518, 2.67, 0.629], [3.777, 8.902, 0.629], [2.518, 6.231, 0.629], [1.259, 1.78, 0.629], [0.0, 9.792, 0.629], [1.259, 5.341, 0.629], [0.0, 2.67, 0.629], [1.259, 8.902, 0.629], [0.0, 6.231, 0.629], [0.0, 3.561, 1.888], [3.777, 0.89, 1.888], [0.0, 7.121, 1.888], [3.777, 4.451, 1.888], [0.0, 0.0, 1.888], [3.777, 8.011, 1.888], [2.518, 3.561, 1.888], [1.259, 0.89, 1.888], [2.518, 7.121, 1.888], [1.259, 4.451, 1.888], [2.518, 0.0, 1.888], [1.259, 8.011, 1.888], [1.259, 5.341, 3.147], [0.0, 2.67, 3.147], [1.259, 8.902, 3.147], [0.0, 6.231, 3.147], [1.259, 1.78, 3.147], [0.0, 9.792, 3.147], [3.777, 5.341, 3.147], [2.518, 2.67, 3.147], [3.777, 8.902, 3.147], [2.518, 6.231, 3.147], [3.777, 1.78, 3.147], [2.518, 9.792, 3.147], [2.51, 7.121, 4.387], [3.778, 4.45, 4.414], [1.259, 4.45, 4.419], [5.036, 3.558, 4.406], [1.254, 8.01, 4.404], [5.034, 7.128, 4.4], [2.518, 3.563, 4.423], [3.771, 8.004, 4.405], [2.515, -0.003, 4.408], [1.265, 0.888, 4.403], [5.034, 0.004, 4.403], [3.768, 0.888, 4.41], [-0.005, 2.652, 5.664], [0.006, 6.232, 5.648], [1.251, 5.351, 5.674], [2.512, 6.188, 5.678], [3.785, 5.356, 5.667], [1.264, 1.809, 5.681], [1.258, 8.897, 5.684], [2.514, 9.788, 5.684], [3.771, 8.902, 5.684], [3.76, 1.811, 5.697], [5.033, 9.736, 5.685], [2.514, 2.686, 5.704], [2.517, 7.218, 6.734], [5.026, 0.09, 6.74], [3.811, 4.428, 6.876], [3.791, 0.812, 6.859], [1.229, 0.828, 6.862], [5.037, 3.582, 6.867], [1.228, 4.427, 6.878], [0.002, 7.124, 6.916], [1.278, 7.938, 6.931], [3.754, 7.922, 6.914], [2.509, 0.044, 6.93], [2.518, 3.684, 6.956], [-0.029, 5.624, 8.478], [0.12, 1.954, 8.512], [2.444, 9.175, 8.592], [2.596, 2.895, 9.052], [2.415, 5.812, 9.934], [4.629, 9.407, 10.388], [1.769, 0.572, 10.504], [4.79, 3.898, 10.53], [2.146, 8.381, 11.307], [4.845, 6.67, 11.236], [4.361, 1.267, 11.645], [2.16, 3.267, 11.846], [2.215, 0.136, 13.241], [2.303, 5.865, 12.933], [4.841, 9.146, 13.256], [4.684, 3.756, 13.3], [4.735, 1.094, 14.506], [4.807, 6.472, 14.219], [2.324, 8.254, 14.46], [2.151, 2.937, 14.59], [4.736, 9.258, 16.097], [4.66, 4.086, 16.016], [2.202, 0.34, 16.022], [2.174, 5.708, 15.886], [2.231, 8.359, 17.326], [2.162, 3.151, 17.386], [4.704, 1.324, 17.354], [4.715, 6.657, 17.375], [2.21, 0.311, 18.771], [2.15, 5.813, 18.813], [4.891, 9.232, 18.977], [4.665, 3.969, 18.78]]}, "structure_relaxed_in_r2scan": {"lattice_angstrom": [[5.035, 0.0, 0.0], [0.0, 10.682, 0.0], [-0.757, 4.174, 32.463]], "species": ["In", "Au", "Au", "In", "Au", "Au", "Au", "Au", "Au", "In", "In", "In", "In", "C", "C", "C", "C", "C", "C", "C", "C", "C", "C", "C", "C", "C", "C", "C", "C", "C", "C", "C", "C", "C", "C", "C", "C", "C", "C", "C", "C", "C", "C", "C", "C", "C", "C", "C", "C", "C", "C", "C", "C", "C", "C", "C", "C", "C", "C", "C", "C", "C", "C", "C", "C", "C", "C", "C", "C", "C", "C", "C", "C", "C", "C", "C", "C", "C", "C", "C", "C", "C", "C", "C", "C", "C", "C", "C", "C", "C", "C", "C", "C", "C", "C", "C", "C", "C", "C", "C", "C", "C", "C", "C", "C", "C", "C", "C", "C", "C", "C", "C", "C", "C", "C", "C", "C", "C", "C", "C", "C", "C", "C", "C", "C", "C", "C", "C", "C", "C", "C", "C", "C", "C", "C", "C", "C", "C", "C", "C", "C", "C", "C", "C", "C", "C", "C", "C", "C", "C", "C", "C", "C", "C", "C", "C", "C", "Au", "Au", "In", "In", "Au", "Au", "Au", "Au", "Au", "In", "In", "Au", "Au", "Au", "Au", "Au", "Au", "Au", "In", "In", "Au", "Au", "Au", "Au", "Au", "Au", "In", "In", "Au", "Au", "Au", "Au"], "cartesian_positions_angstrom": [[2.693, 9.531, -12.284], [0.101, 7.771, -12.434], [0.208, 2.323, -12.213], [2.998, 4.208, -12.05], [0.178, 10.413, -10.9], [2.562, 6.992, -10.968], [2.774, 1.23, -10.826], [0.039, 5.609, -10.616], [1.504, 3.439, -9.824], [3.916, 8.717, -9.215], [1.322, 7.21, -8.551], [3.975, 3.926, -8.616], [1.368, 0.378, -8.558], [3.786, 9.013, -6.941], [2.505, 9.772, -6.91], [3.779, 5.38, -6.879], [5.019, 2.6, -6.885], [1.265, 8.936, -6.889], [2.508, 6.162, -6.871], [0.022, 9.76, -6.88], [1.264, 1.832, -6.877], [0.015, 6.157, -6.854], [2.537, 2.588, -6.857], [3.78, 1.851, -6.774], [1.261, 5.435, -6.728], [3.781, 8.022, -5.72], [2.525, 7.153, -5.683], [5.038, 7.159, -5.686], [3.779, 0.843, -5.678], [0.014, 0.008, -5.672], [1.267, 8.011, -5.676], [2.511, 0.005, -5.674], [1.262, 4.398, -5.687], [2.527, 3.568, -5.676], [3.779, 4.441, -5.669], [5.031, 3.564, -5.671], [1.262, 0.889, -5.659], [3.779, 8.91, -4.422], [1.264, 8.904, -4.404], [2.518, 9.795, -4.41], [0.005, 9.792, -4.406], [5.034, 6.235, -4.41], [5.034, 2.666, -4.405], [2.523, 6.236, -4.411], [1.26, 1.78, -4.4], [3.778, 5.347, -4.407], [1.261, 5.351, -4.405], [2.52, 2.665, -4.406], [3.776, 1.78, -4.395], [0.0, 7.121, -3.147], [3.777, 4.451, -3.147], [0.0, 0.0, -3.147], [3.777, 8.011, -3.147], [0.0, 3.561, -3.147], [3.777, 0.89, -3.147], [2.518, 7.121, -3.147], [1.259, 4.451, -3.147], [2.518, 0.0, -3.147], [1.259, 8.011, -3.147], [2.518, 3.561, -3.147], [1.259, 0.89, -3.147], [1.259, 8.902, -1.888], [0.0, 6.231, -1.888], [1.259, 1.78, -1.888], [0.0, 9.792, -1.888], [1.259, 5.341, -1.888], [0.0, 2.67, -1.888], [3.777, 8.902, -1.888], [2.518, 6.231, -1.888], [3.777, 1.78, -1.888], [2.518, 9.792, -1.888], [3.777, 5.341, -1.888], [2.518, 2.67, -1.888], [2.518, 0.0, -0.629], [1.259, 8.011, -0.629], [2.518, 3.561, -0.629], [1.259, 0.89, -0.629], [2.518, 7.121, -0.629], [1.259, 4.451, -0.629], [0.0, 0.0, -0.629], [3.777, 8.011, -0.629], [0.0, 3.561, -0.629], [3.777, 0.89, -0.629], [0.0, 7.121, -0.629], [3.777, 4.451, -0.629], [3.777, 1.78, 0.629], [2.518, 9.792, 0.629], [3.777, 5.341, 0.629], [2.518, 2.67, 0.629], [3.777, 8.902, 0.629], [2.518, 6.231, 0.629], [1.259, 1.78, 0.629], [0.0, 9.792, 0.629], [1.259, 5.341, 0.629], [0.0, 2.67, 0.629], [1.259, 8.902, 0.629], [0.0, 6.231, 0.629], [0.0, 3.561, 1.888], [3.777, 0.89, 1.888], [0.0, 7.121, 1.888], [3.777, 4.451, 1.888], [0.0, 0.0, 1.888], [3.777, 8.011, 1.888], [2.518, 3.561, 1.888], [1.259, 0.89, 1.888], [2.518, 7.121, 1.888], [1.259, 4.451, 1.888], [2.518, 0.0, 1.888], [1.259, 8.011, 1.888], [1.259, 5.341, 3.147], [0.0, 2.67, 3.147], [1.259, 8.902, 3.147], [0.0, 6.231, 3.147], [1.259, 1.78, 3.147], [0.0, 9.792, 3.147], [3.777, 5.341, 3.147], [2.518, 2.67, 3.147], [3.777, 8.902, 3.147], [2.518, 6.231, 3.147], [3.777, 1.78, 3.147], [2.518, 9.792, 3.147], [2.525, 7.122, 4.401], [3.784, 4.456, 4.398], [1.263, 4.447, 4.394], [5.038, 3.567, 4.391], [1.27, 8.01, 4.408], [5.04, 7.13, 4.397], [2.526, 3.57, 4.412], [3.774, 8.012, 4.41], [2.512, 0.003, 4.415], [1.262, 0.9, 4.418], [5.035, 0.006, 4.412], [3.768, 0.893, 4.412], [0.009, 2.669, 5.656], [0.011, 6.228, 5.645], [1.251, 5.339, 5.661], [2.525, 6.177, 5.692], [3.804, 5.344, 5.664], [1.275, 1.827, 5.684], [1.268, 8.9, 5.682], [2.524, 9.782, 5.68], [3.78, 8.902, 5.683], [3.78, 1.821, 5.69], [5.041, 9.736, 5.701], [2.532, 2.695, 5.7], [2.524, 7.203, 6.747], [5.045, 0.084, 6.769], [3.828, 4.426, 6.868], [3.807, 0.818, 6.835], [1.247, 0.833, 6.839], [5.055, 3.579, 6.888], [1.252, 4.418, 6.86], [0.01, 7.132, 6.879], [1.282, 7.939, 6.917], [3.766, 7.929, 6.91], [2.53, 0.059, 6.897], [2.542, 3.68, 6.958], [-0.024, 5.694, 8.501], [0.12, 1.922, 8.544], [2.507, 9.166, 8.536], [2.589, 2.865, 9.06], [2.331, 5.735, 9.986], [4.391, 9.484, 10.567], [1.633, 0.539, 10.548], [4.711, 4.004, 10.584], [1.914, 8.357, 11.122], [4.681, 6.743, 11.256], [4.215, 1.389, 11.542], [2.091, 3.494, 11.868], [2.413, -0.027, 13.204], [2.44, 6.11, 12.98], [5.138, 8.892, 13.369], [4.639, 3.518, 13.362], [4.927, 0.846, 14.305], [4.956, 6.213, 14.137], [2.619, 8.293, 14.693], [2.134, 2.878, 14.568], [4.921, 9.276, 16.204], [4.648, 4.102, 16.048], [2.305, 0.373, 16.002], [2.193, 5.774, 15.923], [2.356, 8.459, 17.514], [2.132, 3.212, 17.331], [4.681, 1.391, 17.174], [4.738, 6.67, 17.329], [1.931, 0.432, 18.73], [2.054, 5.834, 18.806], [4.787, 9.182, 19.076], [4.57, 3.926, 18.798]]}}], "notes_on_the_results": {"notes": ["the search could add or remove atoms at the chemical potentials given, as if from a reservoir, and the interface energy includes what that gained; had the two crystals been their only source, with pure elements left over, the same cells would give 4.80 J/m², or less if those elements reacted in turn"]}, "run_times": ["structure search with the learned potential PET-MAD (189 atoms): 770 s on 16 vCPUs (Intel Xeon).", "r²SCAN relaxation in our DFT code (189 atoms): 385 s on 16 vCPUs (AMD EPYC).", "r²SCAN single point in our DFT code (189 atoms): 566 s on 16 vCPUs (AMD EPYC)."]}